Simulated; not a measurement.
{"formula": "C12H12Br6N6Re", "space_group": "P-1", "property": "magnetocrystalline anisotropy and orbital moments", "method": {"name": "r²SCAN with spin–orbit coupling, in the projected form, by second variation", "program": "dft", "known_error": "On insulators with first-row d³ or high-spin d⁵ ions in our tests, it missed the measured anisotropy by up to 0.35 meV per magnetic atom. On eight of those in the DFT code, second variation missed by up to 0.13 meV, which was half of that crystal's measured value, and gave the wrong sign for one with a tiny anisotropy. r²SCAN has no unique form for spins that can tilt. On 60 random magnets with small cells, in the DFT code but with older PAW data and coarser k-meshes, the spin–orbit part in its multicollinear form, which we trust less, differed from the projected form's by a median of 21%, and had the other sign for 6. In the projected form, second variation came within 10% of self-consistent runs for 56 of the 58 of those that had both."}, "notes": ["These values belong to the calculated collinear order, which may well not be the real one, and another order would have others.", "With so heavy an element, second variation can be a third off a self-consistent result.", "With 4d and 5d ions we have set three insulators against measurements, whose sizes are uncertain by a factor of two or three. For SrRu₂O₆ and NaOsO₃ r²SCAN gave the measured easy axis, but a smaller size, by up to about five times, or fifteen with canting left out. For (NH₄)₂ReF₆, with rubidium standing in for its ammonium, it gave about twice the size that a powder's susceptibility suggests, and the other sign.", "The anisotropy is for 0 K, and includes the dipolar energy. We haven't tested the orbital moments against measurements.", "An element's sites are numbered as they come in the structure.", "The remaining notes are on the crystal's structure and ground state.", "Without a U, the gap in r²SCAN+rVV10 of a compound with moments on an open d shell can be several times too narrow.", "With spin–orbit coupling a gap in r²SCAN+rVV10 is usually too narrow, so it needn't be nearer the real one than the gap without.", "The magnetic orders were compared without spin–orbit coupling, which is strong on Re, and can change which is lowest.", "r²SCAN+rVV10 can choose the wrong magnetic order, or give one to a crystal that really has none."], "caution": "The crystal's structure or ground state is in some doubt; see the notes after the results.", "structure": {"cell": {"a": 7.306, "b": 8.038, "c": 8.622, "alpha": 86.89, "beta": 77.81, "gamma": 83.64}, "sites": [["Re", "1a", 0, 0, 0], ["C", "2i", 0.1968, 0.4082, 0.5264], ["C", "2i", 0.2316, 0.5466, 0.5992], ["C", "2i", 0.2464, 0.3908, 0.3599], ["C", "2i", 0.322, 0.6669, 0.4976], ["C", "2i", 0.3337, 0.5108, 0.2591], ["C", "2i", 0.3728, 0.6495, 0.3323], ["N", "2i", 0.3846, 0.8145, 0.5228], ["N", "2i", 0.4609, 0.7886, 0.278], ["N", "2i", 0.4682, 0.8869, 0.3917], ["H", "2i", 0.1267, 0.31, 0.599], ["H", "2i", 0.1903, 0.5619, 0.7263], ["H", "2i", 0.2117, 0.2803, 0.3098], ["H", "2i", 0.3679, 0.4987, 0.1316], ["H", "2i", 0.3749, 0.8715, 0.628], ["H", "2i", 0.4807, 0.1761, 0.8356], ["Br", "2i", 0.0224, 0.9844, 0.2872], ["Br", "2i", 0.1237, 0.2823, 0.9736], ["Br", "2i", 0.3332, 0.8561, 0.9213]], "relaxed_in": "r²SCAN+rVV10", "starting_structure": "a measured one from the Crystallography Open Database"}, "values": {"anisotropy_constant_MJ_per_m3": 0.21, "anisotropy_energy_meV_per_magnetic_atom": 0.63, "easy_axis": "[1 −0.41 −0.11]", "hard_axis": "[0.24 0.76 1]", "direction_is_clear_of_the_known_error": true, "orbital_moments_μB": {"spins along [1 −0.41 −0.11]": {"Re": -0.054, "Br1": 0.018, "Br2": 0.018, "Br3": 0.001}, "spins along [0.48 1 −0.86]": {"Re": -0.064, "Br1": 0.013, "Br2": 0.006, "Br3": 0.014}}}, "ground_state": {"method": "r²SCAN+rVV10", "program": "dft", "energy_above_hull_meV_per_atom": 248, "magnetic_order": "antiferromagnetic"}, "notes_on_the_results": {"notes": ["In the calculated order, spins are opposed in all of the Re–Re pairs at 7.31 Å and in all at 8.04 Å. The real crystal's pattern can be another.", "Spin–orbit coupling is added to the collinear state by second variation. In r²SCAN the spin moments within atomic spheres are Re ±1.98, Br1 ±0.05, Br2 ±0.04 μB. Without spin–orbit coupling, and on a rough k-mesh, the gap is about 2.0 eV.", "The easiest direction is [1 −0.41 −0.11]. Spins along [0.48 1 −0.86] cost 0.63 meV per magnetic atom more, and along [0.24 0.76 1], the hardest, 1.92. The barrier between the first two is K = 0.207 MJ/m³.", "In meV per magnetic atom, the energy along [0.48 1 −0.86] less that along [1 −0.41 −0.11] is made of +0.64 from spin–orbit coupling in second variation and +0.00 from the dipolar fields between the atoms (without a sample's shape). Half the change in each element's spin–orbit energy is Re −1.06, C +0.00, N +0.00, H +0.00, Br +1.02. That splits what two elements cause together equally between them, and would add up to the first part if second order were exact. Here the shares add up to −0.04, which is far from it, so they are at best a rough guide to which element causes the anisotropy.", "Orbital moments are means over a site's atoms, projected on orthogonalised (Löwdin) atomic orbitals, in second variation, and positive where parallel to the atom's spin.", "The dipolar part is summed over the spin density of the run without spin–orbit coupling. It leaves out each atom's field on itself, taking an atom to be all the points that lie nearest to it.", "In its projected form, r²SCAN sees the spin density only along the direction that is being tested, so a tilt of the spins away from that direction has no exchange field.", "The finest k-mesh has 96 points, with a smearing of 0.05 eV. The directions are compared by their free energies at that smearing. The PAW data and the cutoff, of 561 eV, are the defaults of the DFT code.", "The remaining notes are on the crystal's structure and ground state.", "The spins lie 7.3 Å or more apart and hardly couple, so they would be paramagnetic at all but the lowest temperatures.", "The ground state's band edges weren't searched for again with spin–orbit coupling, so its gap with that may be too wide."]}, "run_times": {"this_property": ["r²SCAN single point (74 atoms, 12 k-points, spin-polarised): 22 s on 16 vCPUs (Intel Xeon).", "NumPy and SciPy, dipolar sum over the spin density: 54 s on 16 vCPUs (Intel Xeon).", "r²SCAN single point with force-theorem magnetic anisotropy, continued from the converged state, 2 runs (74 atoms, 12 k-points, spin-polarised): 70 s and 4.4 min (96-point k-mesh for the non-self-consistent bands) on 16 vCPUs (Intel Xeon).", "Together these used 1.8 vCPU-hours."]}}